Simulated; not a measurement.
{"formula": "FeSi", "space_group": "P2_13", "property": "the electronic and static permittivities, Born charges and optical vibrations at Γ", "method": {"name": "the dielectric response, starting from the crystal as relaxed in LDA", "program": "our DFT code", "as_run": ["Our DFT code calculated the response to a field and the vibrations at Γ by perturbation theory in LDA, for the relaxed crystal. The k-mesh may be coarse for the vibrations. It wasn't refined further, since a small error in their forces would change the static permittivity by under 4%."], "in_general": "Perturbation theory gives the electronic permittivity and, except in most magnets, the Born charges. Where it can't take the ground state's functional, another stands in. Harmonic vibrations give the ions' part. Against measurements, r²SCAN's electronic permittivity was typically 5% off (HSE06's 2%), at worst 31% high or 66% low, and the top frequency 3%. Across 120 crystals, r²SCAN's static permittivity was typically 4% off below 20, and 21% above. Our DFT code gives the electrons' response and force constants. A repeat uses VASP. Our own scripts take slopes where runs give only forces or Berry phases, impose symmetry and sum rules, find the modes, and apply Gonze and Lee's formulas.", "caveats": ["In our tests r²SCAN's ε∞ was 7% above measurement in GaAs, but 29% in Cu₂O, whose band edge has d states."]}, "notes": ["Our DFT code calculated the response to a field and the vibrations at Γ by perturbation theory in LDA, for the relaxed crystal. The k-mesh may be coarse for the vibrations. It wasn't refined further, since a small error in their forces would change the static permittivity by under 4%."], "caution": "Some of these results are doubtful; see the notes after them.", "structure": {"cell": {"a": 4.369}, "sites": [["Fe", "4a", 0.1131, 0.1131, 0.1131], ["Si", "4a", 0.4091, 0.4091, 0.4091]], "relaxed_in": "LDA", "starting_structure": "a calculated one from the Materials Project"}, "values": {"electronic_permittivity": null, "static_permittivity": null, "refractive_index": null, "birefringence": null, "lowest_optical_vibration_at_Γ_in_cm⁻¹": null, "highest_vibration_at_Γ_without_the_longitudinal_shift_in_cm⁻¹": null, "highest_vibration_at_Γ_with_the_longitudinal_shift_in_cm⁻¹": null}, "notes_on_the_results": {"notes": ["This tool's values are printed only as calculated, and are too unsure to count as results. In LDA the least direct gap is only 0.15 eV, which is under the limit that we set for relying on the response to a field.", "Electronic permittivity ε∞, with the ions held: 105.54. Well below the gap and above the vibrations, the mean gives a refractive index of 10.273. In LDA, whose gaps are usually too narrow, the least direct gap is only 0.15 eV, so the index and the figures that follow from it may be too large. In our tests r²SCAN's ε∞ was 7% above measurement in GaAs, but 29% in Cu₂O, whose band edge has d states.", "Born charges in e, as means over directions: Fe −4.36 (principal values −4.59, −4.59 and −3.89), Si +4.36 (principal values +3.69, +4.69 and +4.69).", "Static permittivity, with the ions free and the cell held: 127. Of the 21.3 that the ions add to the mean, 9.21 comes from the vibration at 356 cm⁻¹ (kinetic energy 53% Si and 47% Fe), 7.10 from that at 236 cm⁻¹ (68% Fe and 32% Si) and 2.80 from that at 382 cm⁻¹ (66% Si and 34% Fe). The polar vibrations' mean frequency, weighted by what each adds and taken over inverse squares, is 305 cm⁻¹.", "Optical vibrations at Γ, without the longitudinal shift, in cm⁻¹: 216 (×2), 236* (×3), 252, 313* (×3), 356* (×3), 359 (×2), 382* (×3), 418, 485* (×3). Those marked * are infrared-active. The lowest one's kinetic energy is 57% Fe and 43% Si, and the highest one's 81% Si and 19% Fe. With the field that a long polar wave brings, the highest frequency in any direction is 491 cm⁻¹."], "on_the_method": {"caveats": ["This tool's values are printed only as calculated, and are too unsure to count as results.", "In LDA, whose gaps are usually too narrow, the least direct gap is only 0.15 eV, so the index and the figures that follow from it may be too large."]}}, "run_times": {"this_calculation": ["Our DFT code, LDA DFPT Γ-point phonons, permittivity and Born charges with their ground state (8 atoms, 432 k-points, 1,600-point k-mesh for the field's response in a reduced basis): 2.2 min on 16 vCPUs (Intel Xeon)."]}}